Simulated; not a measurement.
{"formula": "Ba2Bi2Si4O13", "space_group": "C2/c", "property": "relaxed structure and formation energy", "method": {"name": "r²SCAN", "program": "dft", "known_error": "On oxides and halides in our tests, it missed measured formation enthalpies by 0.07 eV per atom and volumes by 1% on average. Its competing phases and elements may have used any of our builds. Put on one zero, their energies agreed within 0.13 meV per atom in nine of ten, but about one magnetic run in fifty ended in another state."}, "notes": ["A learned potential took the relaxation's first steps, and DFT finished it. No distortion of lower symmetry was looked for, except any that an order of spins or orbitals brings, so the crystal may be unstable against one.", "The values with spin–orbit coupling rest on a further run, with no atom moved. All the others leave it out. In our tests on four compounds of Pb, formation energies lay 0.12 eV per atom below measured enthalpies on average without the coupling, and 0.03 below with it.", "The hull is built from a list of measured and predicted phases of these elements, in the same method. Most of those were relaxed by a learned potential and then loosely by DFT, which in a few left the potential's cell as it was.", "Without spin–orbit coupling, which lowers free atoms of Tl, Pb, Bi and Po, the cohesive energy is too high.", "A label such as Si1 counts that element's sites, in the structure's order.", "Our list of phases has no other structure of this formula, so none was compared.", "With spin–orbit coupling a gap in r²SCAN is usually too narrow, so it needn't be nearer the real one than the gap without."], "caution": "Some of these results are doubtful; see the notes after them.", "values": {"formation_energy_eV_per_atom": -2.755, "energy_above_hull_meV_per_atom": 0, "cohesive_energy_eV_per_atom": 5.81, "band_gap_eV": 4.47, "gap_is_direct": false, "least_direct_gap_eV": 4.56, "density_g_per_cm3": 5.55, "volume_Å3_per_atom": 14.43, "magnetic_order": "none", "formation_energy_with_spin_orbit_eV_per_atom": -2.707, "band_gap_with_spin_orbit_eV": 3.93, "least_direct_gap_with_spin_orbit_eV": 3.99, "dimensions_of_bonding": 3, "is_polar": false, "nearest_neighbours_Å": {"Si–O": 1.61, "Bi–O": 2.17, "Ba–O": 2.7}, "neighbours": {"Ba": "10 O at 2.70 to 3.41 Å [1 more O at 3.97 Å]", "Bi": "5 O at 2.17 to 2.39 Å", "Si1 and Si2": "4 O at 1.61 to 1.66 Å [SiO₄ tetrahedron, angles 104 to 115°]", "O1": "2 Si at 1.65 Å (151° apart) and 2 Ba at 3.17 Å", "O2": "2 Si at 1.65 and 1.66 Å (134° apart) and 1 Ba at 3.41 Å", "O3": "1 Si at 1.61 Å, 1 Bi at 2.37 Å (Si–O–Bi 121°) and 2 Ba at 2.78 and 3.21 Å", "O4 and O6": "1 Si at 1.61 to 1.62 Å, 1 Bi at 2.25 to 2.39 Å (Si–O–Bi 124 to 127°) and 1 Ba at 2.72 to 2.78 Å", "O5 and O7": "1 Si at 1.61 to 1.65 Å, 1 Bi at 2.17 to 2.38 Å (Si–O–Bi 114 to 129°) and 2 Ba at 2.70 to 2.95 Å"}, "shortest_distances_of_other_pairs_Å": {"Si–Si": 3.04, "Bi–Si": 3.37, "Ba–Si": 3.44, "Bi–Bi": 3.71, "Ba–Bi": 3.8}, "lowest_mixture_of_other_formulas": [{"formula": "Bi4Si3O12", "space_group": "I-43d", "share_of_atoms": 0.452, "formation_energy_eV_per_atom": -2.179, "structure_is_from": "the Materials Project"}, {"formula": "Ba2Si3O8", "space_group": "P2_1/c", "share_of_atoms": 0.309, "formation_energy_eV_per_atom": -3.201, "structure_is_from": "the Materials Project"}, {"formula": "BaSiO3", "space_group": "C2/c", "share_of_atoms": 0.238, "formation_energy_eV_per_atom": -3.243, "structure_is_from": "the Materials Project"}], "energy_above_that_mixture_meV_per_atom": -6}, "structure": {"cell": {"a": 13.244, "b": 5.481, "c": 17.111, "beta": 102.69}, "sites": [["Ba", "8f", 0.1763, 0.0057, 0.3273], ["Bi", "8f", 0.1205, 0.0425, 0.0777], ["Si", "8f", 0.061, 0.4435, 0.6793], ["Si", "8f", 0.1318, 0.4673, 0.4516], ["O", "4e", 0, 0.6308, 0.25], ["O", "8f", 0.0248, 0.391, 0.9044], ["O", "8f", 0.1052, 0.2819, 0.1897], ["O", "8f", 0.1083, 0.1783, 0.4555], ["O", "8f", 0.152, 0.2449, 0.6844], ["O", "8f", 0.1694, 0.4073, 0.0381], ["O", "8f", 0.2124, 0.4946, 0.8915]], "relaxed_in": "r²SCAN", "before_relaxation": {"source": "a guess, made by putting other elements into another crystal's structure, and relaxing or resizing it with learned potentials", "space_group": "C2/c", "cell": {"a": 13.227, "b": 5.489, "c": 17.15, "beta": 102.73}, "sites": [["Ba", "8f", 0.1752, 0.004, 0.3282], ["Bi", "8f", 0.1205, 0.0389, 0.0793], ["Si", "8f", 0.0613, 0.4447, 0.6802], ["Si", "8f", 0.1309, 0.4687, 0.4523], ["O", "4e", 0, 0.6377, 0.25], ["O", "8f", 0.0239, 0.3911, 0.9039], ["O", "8f", 0.1036, 0.2797, 0.1916], ["O", "8f", 0.107, 0.1802, 0.4573], ["O", "8f", 0.1536, 0.249, 0.6855], ["O", "8f", 0.1684, 0.4025, 0.038], ["O", "8f", 0.2116, 0.4973, 0.892]]}}, "notes_on_the_results": {"notes": ["Through its 10 O, Ba shares a face with 1 Bi, edges with 2 Ba, 2 Bi and 5 Si, and corners with 3 Ba, 1 Bi and 2 Si. Through its 5 O, Bi shares a face with 1 Ba, edges with 2 Ba, and corners with 1 Ba and 5 Si. Through its 4 O, Si1 shares edges with 3 Ba, and corners with 1 Ba, 2 Bi and 2 Si (Si–O–Si 134 to 151°). Through its 4 O, Si2 shares edges with 2 Ba, and corners with 1 Ba, 3 Bi and 1 Si (Si–O–Si 134°).", "The formation energy is relative to bcc Ba, rhombohedral Bi, diamond Si and O₂ molecules.", "The relaxed crystal is itself among the listed phases, one built by analogy with a form of Ba₂Gd₂Si₄O₁₃.", "No moments survive from a start with parallel spins.", "The band gap is indirect, from a point near k = (0.62, 0.29, −0.45) to the zone-boundary point k = (1, 0, 0). The least direct gap lies at a point near k = (0.75, 0.16, 0.24). Here k is in the reciprocal axes of the conventional cell.", "Its band edges weren't searched for again with spin–orbit coupling, so its gap with that may be too wide.", "Without spin–orbit coupling, a wide gap in r²SCAN of an oxide of Bi is typically within about 10% of the measured edge of absorption."]}, "run_times": {"relaxation_and_ground_state": ["The learned potential PET-MAD, first guess at the structure, which DFT may not use (42 atoms): 18 s on 4 vCPUs (AMD EPYC).", "r²SCAN single point, 2 runs (42 atoms): 15 s (25 k-points, spin-polarised) and 23 s (80 k-points) on 16 vCPUs (AMD EPYC).", "r²SCAN single point (42 atoms, 12 k-points): 20 s on 4 vCPUs (AMD EPYC).", "r²SCAN relaxation (42 atoms, 25 k-points, 7 steps): 28 s on 16 vCPUs (AMD EPYC).", "r²SCAN single point with band energies, 2 runs (42 atoms, 25 k-points): 21 s (bands at 35 k-points) and 34 s (bands at 65 k-points) on 16 vCPUs (AMD EPYC).", "r²SCAN+SOC single point with band energies (42 atoms, 12 k-points, bands at 15 k-points): 33 s on 16 vCPUs (AMD EPYC).", "Together these used 44 vCPU-minutes."]}}